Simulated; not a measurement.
{"formula": "SrTiF6", "space_group": "Fm-3m", "property": "Seebeck coefficient against doping and temperature", "of": {"carriers": "electrons"}, "method": {"name": "Boltzmann equation at a constant relaxation time, on HSE06's bands with spin–orbit coupling, as our own script fitted them to its levels and r²SCAN's", "program": "The DFT code and BoltzTraP2 26.3.1", "known_error": "In our only tests with gaps over 1 eV in r²SCAN, on three oxides and TiCoSb, whose gaps reach 2.2 eV, it fell short of all 14 measured coefficients, typically by a third."}, "notes": ["BoltzTraP2 interpolated the bands from 23 k-points that symmetry leaves distinct, and misses further points near the edges by about 2 meV.", "Each mass is that of one parabolic band with as many electrons and the same conductivity or Seebeck coefficient.", "While one sign of carrier conducts, the coefficient depends on how the relaxation time changes with energy, and not on its length. The second set of values has scattering in proportion to the density of states, which in doped crystals missed measurements by more, nearly always falling short, and sometimes had the wrong sign.", "Doping only moves the Fermi level in the static crystal's bands, which is crude at 10²¹ per cm³. Phonon drag and polarons are left out, and whether the crystal can be so doped or so heated isn't calculated.", "The remaining notes are on the crystal's structure and ground state.", "The gap of a halide in r²SCAN is typically 25 to 35% too narrow, by our tests."], "caution": "Some of these results are doubtful; see the notes after them.", "structure": {"cell": {"a": 8.571}, "sites": [["Sr", "4a", 0, 0, 0], ["Ti", "4b", 0.5, 0.5, 0.5], ["F", "24e", 0.2817, 0, 0]], "relaxed_in": "r²SCAN", "starting_structure": "a calculated one, made by putting other elements into a structure from the Materials Project or the Crystallography Open Database and relaxing it with the learned potential PET-OMat"}, "values": {"net_doping_per_cm3": [1e+18, 1e+19, 1e+20, 1e+21], "seebeck_coefficient_microvolt_per_K": {"300 K": [-828, -630, -431, -232], "600 K": [-865, -667, -468, -268], "900 K": [-880, -682, -483, -283]}, "seebeck_coefficient_with_scattering_by_density_of_states_microvolt_per_K": {"300 K": [-796, -598, -400, -204], "600 K": [-846, -647, -449, -249], "900 K": [-866, -668, -469, -269]}, "conductivity_over_relaxation_time_1e18_per_ohm_m_s": {"300 K": [0.0033, 0.033, 0.33, 3.1], "600 K": [0.0018, 0.018, 0.18, 1.7], "900 K": [0.0012, 0.012, 0.11, 1.1]}, "fermi_level_above_the_conduction_band_bottom_eV": {"300 K": [-0.2, -0.14, -0.08, -0.02], "600 K": [-0.45, -0.33, -0.21, -0.09], "900 K": [-0.71, -0.54, -0.36, -0.18]}, "conductivity_mass_in_electron_masses": {"300 K": [8.6, 8.6, 8.6, 9.1], "600 K": [16, 16, 16, 16], "900 K": [24, 24, 25, 25]}, "seebeck_mass_in_electron_masses": {"300 K": [13, 13, 13, 13], "600 K": [8.9, 8.9, 8.8, 8.5], "900 K": [6.6, 6.6, 6.6, 6.4]}, "highest_power_factor_over_relaxation_time_1e10_W_per_m_K2_s": {"300 K": 17, "600 K": 12, "900 K": 8.8}, "doping_at_that_power_factor_per_cm3": {"300 K": 1e+21, "600 K": 1e+21, "900 K": 1e+21}, "seebeck_coefficient_at_that_power_factor_microvolt_per_K": {"300 K": -232, "600 K": -268, "900 K": -283}, "gap_of_these_bands_eV": 7.14}, "ground_state": {"method": "r²SCAN", "program": "dft", "energy_above_hull_meV_per_atom": 14, "magnetic_order": "none"}, "notes_on_the_results": {"notes": ["The electrons are so heavy that they may hop rather than move in bands, which the calculation assumes.", "The bands are r²SCAN's, corrected by a fit to HSE06's own levels at 23 k-points. Near the edges the fit misses a point that is left out of it by about 1 meV, on average.", "The bands have a gap of 7.14 eV, against a gap of 5.46 eV in r²SCAN with spin–orbit coupling.", "Within 0.3 eV of their bottom, the conduction bands have minima at Γ (one valley, shared by 2 bands) and at Γ (one valley, 0.03 eV higher).", "The highest power factor is sought among the dopings of 10¹⁷ to 10²¹ per cm³ that give the coefficient the carriers' own sign, and leave the Fermi level within 0.5 eV of the gap. At 300, 600 and 900 K it is still rising at one of those limits.", "The remaining notes are on the crystal's structure and ground state.", "The crystal lies 14 meV per atom above another structure of this formula, one built by analogy with a form of BaTiF₆, in space group R-3m."]}, "run_times": {"this_property": ["r²SCAN+SOC single point with band energies, 2 runs (8 atoms, 4×4×4 k-mesh): 7 s (bands at 4 k-points) and 10 s (bands at 16 k-points) on 4 vCPUs (AMD EPYC).", "r²SCAN+SOC single point with band energies (8 atoms, 4×4×4 k-mesh, bands at 27 k-points): 7 s on 16 vCPUs (Intel Xeon).", "Gaussian-process model of a hybrid's correction to the bands, 2 runs: 1 s each on 4 vCPUs (AMD EPYC).", "HSE06+SOC single point with band energies (8 atoms, 3×3×3 k-mesh, bands at 19 k-points, light settings): 83 s on 16 vCPUs (Intel Xeon).", "BoltzTraP2, band interpolation and Boltzmann transport (8 atoms, 12 bands, 23 irreducible k-points): 5 s on 4 vCPUs (AMD EPYC).", "BoltzTraP2, band interpolation and search for valleys (8 atoms, 12 bands, 23 irreducible k-points): 2 s on 4 vCPUs (AMD EPYC).", "Together these used 26 vCPU-minutes."]}}